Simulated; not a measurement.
{"formula": "Hf2Ti4Sn3N3", "space_group": "C2/c", "property": "relaxed structure and formation energy", "method": {"name": "r²SCAN", "program": "dft", "known_error": "On compounds other than oxides and halides in our tests, it missed measured formation enthalpies by 0.06 eV per atom and volumes by 1.6% on average. Its competing phases and elements may have used any of our builds. Put on one zero, their energies agreed within 0.13 meV per atom in nine of ten, but about one magnetic run in fifty ended in another state."}, "notes": ["A learned potential took the relaxation's first steps, and DFT finished it. No distortion of lower symmetry was looked for, except any that an order of spins or orbitals brings, so the crystal may be unstable against one.", "The values with spin–orbit coupling rest on a further run, with no atom moved. All the others leave it out.", "The hull is built from a list of measured and predicted phases of these elements, in the same method. Most of those were relaxed by a learned potential and then loosely by DFT, which in a few left the potential's cell as it was.", "In our tests the cohesive energies of 22 transition metals missed by 0.4 eV per atom on average, and a compound carries its elements' errors in proportion.", "The states at the Fermi level are averaged over about 0.1 eV.", "A label such as Ti1 counts that element's sites, in the structure's order.", "Our list of phases has no other structure of this formula, so none was compared."], "structure": {"cell": {"a": 9.518, "b": 5.498, "c": 14.243, "beta": 102.86}, "sites": [["Hf", "8f", 0.0552, 0.0843, 0.9125], ["Ti", "8f", 0.1102, 0.4195, 0.0802], ["Ti", "8f", 0.2217, 0.4154, 0.4196], ["Sn", "4e", 0, 0.5638, 0.25], ["Sn", "8f", 0.1764, 0.0931, 0.2497], ["N", "4c", 0.25, 0.25, 0], ["N", "8f", 0.0834, 0.2501, 0.5001]], "relaxed_in": "r²SCAN", "before_relaxation": {"source": "a calculated one from the Open Quantum Materials Database", "space_group": "C2/c", "cell": {"a": 9.547, "b": 5.515, "c": 14.261, "beta": 102.91}, "sites": [["Hf", "8f", 0.0557, 0.0846, 0.913], ["Ti", "8f", 0.11, 0.4202, 0.08], ["Ti", "8f", 0.2215, 0.4149, 0.4198], ["Sn", "4e", 0, 0.5644, 0.25], ["Sn", "8f", 0.1762, 0.0936, 0.2496], ["N", "4c", 0.25, 0.25, 0], ["N", "8f", 0.0829, 0.2486, 0.5]]}}, "values": {"formation_energy_eV_per_atom": -1.126, "energy_above_hull_meV_per_atom": 50, "cohesive_energy_eV_per_atom": 5.76, "band_gap_eV": 0.0, "states_at_fermi_level_per_eV_per_atom": 0.58, "unenhanced_sommerfeld_coefficient_mJ_per_K2_per_mol_of_atoms": 1.37, "density_g_per_cm3": 8.65, "volume_Å3_per_atom": 15.14, "magnetic_order": "none", "formation_energy_with_spin_orbit_eV_per_atom": -1.125, "band_gap_with_spin_orbit_eV": 0.0, "states_at_fermi_level_with_spin_orbit_per_eV_per_atom": 0.58, "dimensions_of_bonding": 3, "is_polar": false, "nearest_neighbours_Å": {"Ti–N": 2.13, "Hf–N": 2.19, "Ti–Sn": 2.95}, "neighbours": {"Hf": "3 N (1 at 2.19 and 2 at 2.20 Å), 8 Ti at 2.97 to 3.20 Å, 3 Sn (2 at 2.97 and 1 at 2.98 Å) and 1 Hf at 3.06 Å", "Ti1 and Ti2": "3 N at 2.13 to 2.15 Å, 5 Ti at 2.87 to 3.20 Å, 3 Sn at 2.95 to 2.96 Å and 4 Hf at 2.97 to 3.20 Å", "Sn1 and Sn2": "4 Ti at 2.95 to 2.96 Å, 2 Hf at 2.97 to 2.98 Å and 6 Sn at 3.08 to 3.36 Å [anticuboctahedron]", "N1 and N2": "4 Ti at 2.13 to 2.15 Å and 2 Hf at 2.19 to 2.20 Å [NTi₄Hf₂ octahedron, angles 84 to 96°]"}, "lowest_mixture_of_other_formulas": [{"formula": "Ti6N5", "space_group": "C2/m", "share_of_atoms": 0.55, "formation_energy_eV_per_atom": -1.854, "structure_is_from": "Alexandria"}, {"formula": "Hf5Sn4", "space_group": "P6_3/mcm", "share_of_atoms": 0.2, "formation_energy_eV_per_atom": -0.436, "structure_is_from": "the Materials Project"}, {"formula": "HfSn2", "space_group": "P6_222", "share_of_atoms": 0.167, "formation_energy_eV_per_atom": -0.264, "structure_is_from": "the Materials Project"}, {"formula": "Ti2Sn3", "space_group": "Cmce", "share_of_atoms": 0.083, "formation_energy_eV_per_atom": -0.303, "structure_is_from": "the Materials Project"}], "energy_above_that_mixture_meV_per_atom": 50}, "notes_on_the_results": {"notes": ["Through its 3 N, Hf shares edges with 1 Hf and 2 Ti, and corners with 1 Hf (Hf–N–Hf 180°) and 8 Ti. Through its 3 N, each Ti shares edges with 1 Hf and 2 Ti, and corners with 4 Hf and 5 Ti (Ti–N–Ti 95 to 180°). That count leaves out Sn.", "The formation energy is relative to hcp Hf, ω-Ti (lower in r²SCAN than its usual form), grey Sn and N₂ molecules.", "No lower state came from starting with parallel or opposed spins."]}, "run_times": {"relaxation_and_ground_state": ["The learned potential PET-MAD, first guess at the structure, which DFT may not use (24 atoms): 18 s on 4 vCPUs (Intel Xeon).", "r²SCAN single point, 12 runs: from 17 s to 1.7 min (both of those: 24 atoms, 96 k-points, spin-polarised, light settings) on 16 vCPUs, summing to 7.7 min.", "r²SCAN relaxation, 2 runs (24 atoms): 53 s (120 k-points, 6 steps) and 82 s (243 k-points, 4 steps) on 16 vCPUs (Intel Xeon).", "r²SCAN single point with band energies (24 atoms, 144 k-points, bands at 164 k-points): 1.7 min on 16 vCPUs (Intel Xeon).", "r²SCAN single point with density of states (24 atoms, 54 k-points, 432-point k-mesh for the density of states): 38 s on 16 vCPUs (Intel Xeon).", "r²SCAN+SOC single point with density of states (24 atoms, 54 k-points, 432-point k-mesh for the density of states): 3.1 min on 16 vCPUs (Intel Xeon).", "Together these used 4.1 vCPU-hours."]}}